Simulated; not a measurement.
{"formula": "ZnNiSi2O6", "space_group": "C2/c", "property": "magnetic ground state among collinear orders", "method": {"name": "r²SCAN+U (U = 2.4 eV on Ni)", "program": "dft", "known_error": "On oxides and halides with a U in our tests, it told rightly whether a magnet has a net moment or is an antiferromagnet in 158 of 184, missed measured ordered moments by 0.3 μB on average, and gave an order to 10 of 11 that really have none. Its competing phases and elements may have used one too. Put on one zero, their energies agreed within 0.13 meV per atom in nine of ten, but about one magnetic run in fifty ended in another state."}, "notes": ["The moments are spins alone, and a site's is that within a sphere whose radius is about 0.4 of its atom's shortest bond.", "A label such as O2 counts that element's sites, in the structure's order.", "In our tests on oxides of divalent Mn or Ni, the gap in r²SCAN with a U was mostly too narrow, by up to 1.8 eV."], "caution": "Some of these results are doubtful; see the notes after them.", "values": {"magnetic_order": "antiferromagnetic", "kind_of_order_is_decided_in_this_method": true, "net_moment_μB_per_formula_unit": 0.0, "site_moments_μB": {"Ni": [1.72, -1.72], "O2": [0.06, -0.06]}, "list_of_orders": [{"order": "the ground state's order (spins opposed in none of the Ni–Ni pairs at 3.16 Å, all at 5.39 Å and all at 6.61 Å)", "energy_meV_per_magnetic_atom": -0.9}, {"order": "spins opposed in none of the Ni–Ni pairs at 3.16 Å, half at 5.39 Å and half at 6.61 Å", "energy_meV_per_magnetic_atom": -0.4}, {"order": "parallel spins", "energy_meV_per_magnetic_atom": 0}, {"order": "spins opposed in half of the Ni–Ni pairs at 3.16 Å, all at 5.39 Å and half at 6.61 Å", "energy_meV_per_magnetic_atom": 0.6}, {"order": "spins opposed in all of the Ni–Ni pairs at 3.16 Å, all at 5.39 Å and none at 6.61 Å", "energy_meV_per_magnetic_atom": 1.9}]}, "structure": {"cell": {"a": 9.667, "b": 9.022, "c": 5.269, "beta": 110.45}, "sites": [["Zn", "4e", 0, 0.239, 0.25], ["Ni", "4e", 0, 0.9031, 0.25], ["Si", "8f", 0.1967, 0.4141, 0.7352], ["O", "8f", 0.1204, 0.2562, 0.6277], ["O", "8f", 0.1231, 0.0835, 0.1491], ["O", "8f", 0.1421, 0.4715, 0.9782]], "relaxed_in": "r²SCAN+U (U = 2.4 eV on Ni)", "starting_structure": "a calculated one from the Materials Project"}, "ground_state": {"method": "r²SCAN+U", "program": "dft", "energy_above_hull_meV_per_atom": 11}, "notes_on_the_results": {"notes": ["By their coarse meshes of k-points, the list's energies can be several meV off.", "Spins are parallel out to 5.27 Å, and opposed in all of the Ni–Ni pairs at 5.39 Å and in all at 6.61 Å. The spins form alternating (100) layers, 4.5 Å apart.", "This is the lowest state found from 11 collinear starts. The list's distances and energies, per Ni, are from rougher runs with fewer k-points, on the structure relaxed from parallel spins. With the full k-points, and relaxed only where that promised a gain, this state lies 0.9 meV per Ni below parallel spins. Relaxing this order promised next to no gain, so its structure is the one to which the parallel start relaxed. The list leaves out further states, from +0.8 up."]}}